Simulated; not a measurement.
{"material": "amorphous La₀.₆Si₀.₄O₁.₄₆N₀.₁₆ on 4H-SiC", "family": "amorphous insulators on GaN and silicon carbide", "design": {"channel": "4H-SiC", "host": "La", "guest": "Si", "share": 0.4, "nitrogen": 0.1}, "what": "one periodic stack of amorphous La₀.₆Si₀.₄O₁.₄₆N₀.₁₆ and 4H-SiC(0001), with two interfaces", "formula": "La21C120H24N7O61Si134", "method": "Quenched from the melt with the learned potential PET-MAD, and partly relaxed in r²SCAN with the channel's inner planes held. The barriers use this stack's line-up, HSE06 edges for the channel, and dielectric-dependent PBE0 edges for the vibrating glass. The channel is two mirrored halves, whose backs are capped with hydrogen and face each other across a gap.", "check_against_measurements": {"summary": "Barriers for holes were compared with 18 photoemission values from three groups, mostly of simple oxides on GaN. A change of insulator within one group's values was 0.63 eV off, against 1.03 eV for predicting no change, but among the metal oxides alone it was hardly better than predicting no change. Barriers for electrons failed the same check (1.6 eV off, no better than no change), and oxynitrides, the interface's own dipole and the other properties are unchecked.", "properties": {"barrier for holes": {"bar": "missed, with an error in a change of 0.63 eV, where 0.5 was allowed and predicting no change gives 1.03", "least_change_taken_as_resolved": "0.65 eV"}}, "failed": {"barrier for electrons": "an error in a change of 1.63 eV, against a bar of 0.50 and 1.60 for predicting no change"}}, "known_limit": "Against 12 measured cases on GaN and SiC, ten of this method's conduction edges were within about 0.8 eV, as often high as low. MgO's was about 3 eV too low, and that of an oxide of Al and Ti 1.5 eV too high. So a change in the barrier for electrons between insulators was no better than predicting none.", "caveats": ["By our own rule, a cell is partly crystallised if its cations' strongest Bragg peak is over half a perfect crystal's. Glassy ones have 0.15 to 0.4 of it, and some lie between.", "The hybrid's gaps of these glasses can miss those of real films by about 2 eV either way. Silica's is 9.9 eV against a measured 8.9 (Afanas'ev and Stesmans, 2000), and MgO's barriers on GaN are 2.3 eV for holes and 0.1 for electrons, against a measured 1.2 and 2.8 (Supardan and colleagues, 2019)."], "quench_ps": 13.8, "partly_crystallised": false, "strongest_bragg_peak_of_the_cations": 0.26, "barriers_ev": {"electrons": 1.265, "holes": 0.96}, "r2scan_gap_at_one_k_point_ev": 2.397, "largest_force_left_ev_angstrom": 0.208, "structure_from_learned_potential": {"lattice_angstrom": [[9.228, 5.328, 0.0], [-9.228, 5.328, 0.0], [0.0, 0.0, 45.437]], "sites_fractional": [["Si", 0.0047, 0.5045, 0.6057], ["Si", 0.1671, 0.8359, 0.6024], ["Si", 0.9974, 0.9966, 0.6053], ["Si", 0.1705, 0.3338, 0.6025], ["Si", 0.333, 0.6641, 0.6005], ["Si", 0.3364, 0.1658, 0.602], ["Si", 0.501, 0.5025, 0.602], ["Si", 0.6669, 0.8362, 0.6015], ["Si", 0.5004, 0.9998, 0.6022], ["Si", 0.6673, 0.3327, 0.6018], ["Si", 0.8329, 0.6659, 0.6045], ["Si", 0.8331, 0.166, 0.6026], ["C", 0.1675, 0.6675, 0.5892], ["C", 0.336, 0.0013, 0.5884], ["C", 0.1669, 0.1642, 0.5907], ["C", 0.3339, 0.4987, 0.5876], ["C", 0.4991, 0.8334, 0.5889], ["C", 0.5014, 0.3354, 0.5891], ["C", 0.6674, 0.6686, 0.5896], ["C", 0.8349, 0.001, 0.5891], ["C", 0.6672, 0.1664, 0.5885], ["C", 0.8353, 0.4997, 0.5905], ["C", 0.9981, 0.8325, 0.5898], ["C", 0.0018, 0.3343, 0.5911], ["Si", 0.1661, 0.6664, 0.5476], ["Si", 0.3339, 0.0002, 0.5472], ["Si", 0.1663, 0.1657, 0.548], ["Si", 0.3332, 0.4995, 0.5467], ["Si", 0.4997, 0.8337, 0.5471], ["Si", 0.5002, 0.3337, 0.5473], ["Si", 0.6672, 0.6672, 0.5477], ["Si", 0.834, 0.0001, 0.5476], ["Si", 0.6667, 0.1666, 0.5472], ["Si", 0.8342, 0.5002, 0.5482], ["Si", 0.9991, 0.8331, 0.5481], ["Si", 0.0002, 0.3338, 0.5483], ["C", 0.1667, 0.5, 0.534], ["C", 0.3333, 0.8333, 0.534], ["C", 0.1667, 1.0, 0.534], ["C", 0.3333, 0.3333, 0.534], ["C", 0.5, 0.6667, 0.534], ["C", 0.5, 0.1667, 0.534], ["C", 0.6667, 0.5, 0.534], ["C", 0.8333, 0.8333, 0.534], ["C", 0.6667, 1.0, 0.534], ["C", 0.8333, 0.3333, 0.534], ["C", 0.0, 0.6667, 0.534], ["C", 0.0, 0.1667, 0.534], ["Si", 0.1667, 0.5, 0.4923], ["Si", 0.3333, 0.8333, 0.4923], ["Si", 0.1667, 1.0, 0.4923], ["Si", 0.3333, 0.3333, 0.4923], ["Si", 0.5, 0.6667, 0.4923], ["Si", 0.5, 0.1667, 0.4923], ["Si", 0.6667, 0.5, 0.4923], ["Si", 0.8333, 0.8333, 0.4923], ["Si", 0.6667, 1.0, 0.4923], ["Si", 0.8333, 0.3333, 0.4923], ["Si", 0.0, 0.6667, 0.4923], ["Si", 0.0, 0.1667, 0.4923], ["C", 0.1667, 0.6667, 0.4784], ["C", 0.3333, 0.0, 0.4784], ["C", 0.1667, 0.1667, 0.4784], ["C", 0.3333, 0.5, 0.4784], ["C", 0.5, 0.8333, 0.4784], ["C", 0.5, 0.3333, 0.4784], ["C", 0.6667, 0.6667, 0.4784], ["C", 0.8333, 0.0, 0.4784], ["C", 0.6667, 0.1667, 0.4784], ["C", 0.8333, 0.5, 0.4784], ["C", 0.0, 0.8333, 0.4784], ["C", 0.0, 0.3333, 0.4784], ["Si", 0.1667, 0.6667, 0.4369], ["Si", 0.3333, 0.0, 0.4369], ["Si", 0.1667, 0.1667, 0.4369], ["Si", 0.3333, 0.5, 0.4369], ["Si", 0.5, 0.8333, 0.4369], ["Si", 0.5, 0.3333, 0.4369], ["Si", 0.6667, 0.6667, 0.4369], ["Si", 0.8333, 0.0, 0.4369], ["Si", 0.6667, 0.1667, 0.4369], ["Si", 0.8333, 0.5, 0.4369], ["Si", 0.0, 0.8333, 0.4369], ["Si", 0.0, 0.3333, 0.4369], ["C", 1.0, 0.5, 0.4231], ["C", 0.1667, 0.8333, 0.4231], ["C", 0.0, 0.0, 0.4231], ["C", 0.1667, 0.3333, 0.4231], ["C", 0.3333, 0.6667, 0.4231], ["C", 0.3333, 0.1667, 0.4231], ["C", 0.5, 0.5, 0.4231], ["C", 0.6667, 0.8333, 0.4231], ["C", 0.5, 1.0, 0.4231], ["C", 0.6667, 0.3333, 0.4231], ["C", 0.8333, 0.6667, 0.4231], ["C", 0.8333, 0.1667, 0.4231], ["Si", 1.0, 0.5, 0.3815], ["Si", 0.1667, 0.8333, 0.3815], ["Si", 0.0, 0.0, 0.3815], ["Si", 0.1667, 0.3333, 0.3815], ["Si", 0.3333, 0.6667, 0.3815], ["Si", 0.3333, 0.1667, 0.3815], ["Si", 0.5, 0.5, 0.3815], ["Si", 0.6667, 0.8333, 0.3815], ["Si", 0.5, 1.0, 0.3815], ["Si", 0.6667, 0.3333, 0.3815], ["Si", 0.8333, 0.6667, 0.3815], ["Si", 0.8333, 0.1667, 0.3815], ["C", 0.1667, 0.6667, 0.3676], ["C", 0.3333, 0.0, 0.3676], ["C", 0.1667, 0.1667, 0.3676], ["C", 0.3333, 0.5, 0.3676], ["C", 0.5, 0.8333, 0.3676], ["C", 0.5, 0.3333, 0.3676], ["C", 0.6667, 0.6667, 0.3676], ["C", 0.8333, 0.0, 0.3676], ["C", 0.6667, 0.1667, 0.3676], ["C", 0.8333, 0.5, 0.3676], ["C", 0.0, 0.8333, 0.3676], ["C", 0.0, 0.3333, 0.3676], ["H", 0.1667, 0.6667, 0.344], ["H", 0.3333, 0.0, 0.344], ["H", 0.1667, 0.1667, 0.344], ["H", 0.3333, 0.5, 0.344], ["H", 0.5, 0.8333, 0.344], ["H", 0.5, 0.3333, 0.344], ["H", 0.6667, 0.6667, 0.344], ["H", 0.8333, 0.0, 0.344], ["H", 0.6667, 0.1667, 0.344], ["H", 0.8333, 0.5, 0.344], ["H", 0.0, 0.8333, 0.344], ["H", 0.0, 0.3333, 0.344], ["Si", 0.9998, 0.4987, 0.9994], ["Si", 0.1676, 0.8332, 0.9978], ["Si", 0.9994, 0.0026, 0.9977], ["Si", 0.1702, 0.3361, 0.9982], ["Si", 0.3325, 0.6643, 0.9978], ["Si", 0.3332, 0.174, 0.0001], ["Si", 0.509, 0.5021, 0.9997], ["Si", 0.6677, 0.836, 0.0002], ["Si", 0.5009, 0.9992, 0.003], ["Si", 0.6677, 0.3335, 0.0017], ["Si", 0.8379, 0.6677, 0.0025], ["Si", 0.8336, 0.1667, 0.0019], ["C", 0.1677, 0.6671, 0.0127], ["C", 0.3335, 0.002, 0.0126], ["C", 0.1641, 0.1677, 0.0131], ["C", 0.3379, 0.5009, 0.0123], ["C", 0.499, 0.8306, 0.0137], ["C", 0.5022, 0.3346, 0.0148], ["C", 0.6709, 0.6717, 0.0139], ["C", 0.8337, 0.0002, 0.0139], ["C", 0.6676, 0.1674, 0.0147], ["C", 0.8346, 0.4992, 0.0149], ["C", 0.0038, 0.8374, 0.0126], ["C", 0.0018, 0.3331, 0.0131], ["Si", 0.167, 0.6669, 0.0547], ["Si", 0.3327, 0.0001, 0.0551], ["Si", 0.1658, 0.167, 0.055], ["Si", 0.3339, 0.4999, 0.0546], ["Si", 0.4993, 0.8319, 0.0556], ["Si", 0.5001, 0.3337, 0.0558], ["Si", 0.6671, 0.6678, 0.0557], ["Si", 0.8338, 0.9998, 0.0556], ["Si", 0.6669, 0.1672, 0.0563], ["Si", 0.8338, 0.4999, 0.056], ["Si", 0.0012, 0.8346, 0.055], ["Si", 0.0008, 0.3334, 0.0552], ["C", 0.1667, 0.5, 0.0691], ["C", 0.3333, 0.8333, 0.0691], ["C", 0.1667, 1.0, 0.0691], ["C", 0.3333, 0.3333, 0.0691], ["C", 0.5, 0.6667, 0.0691], ["C", 0.5, 0.1667, 0.0691], ["C", 0.6667, 0.5, 0.0691], ["C", 0.8333, 0.8333, 0.0691], ["C", 0.6667, 1.0, 0.0691], ["C", 0.8333, 0.3333, 0.0691], ["C", 0.0, 0.6667, 0.0691], ["C", 0.0, 0.1667, 0.0691], ["Si", 0.1667, 0.5, 0.1108], ["Si", 0.3333, 0.8333, 0.1108], ["Si", 0.1667, 1.0, 0.1108], ["Si", 0.3333, 0.3333, 0.1108], ["Si", 0.5, 0.6667, 0.1108], ["Si", 0.5, 0.1667, 0.1108], ["Si", 0.6667, 0.5, 0.1108], ["Si", 0.8333, 0.8333, 0.1108], ["Si", 0.6667, 1.0, 0.1108], ["Si", 0.8333, 0.3333, 0.1108], ["Si", 0.0, 0.6667, 0.1108], ["Si", 0.0, 0.1667, 0.1108], ["C", 0.1667, 0.6667, 0.1247], ["C", 0.3333, 0.0, 0.1247], ["C", 0.1667, 0.1667, 0.1247], ["C", 0.3333, 0.5, 0.1247], ["C", 0.5, 0.8333, 0.1247], ["C", 0.5, 0.3333, 0.1247], ["C", 0.6667, 0.6667, 0.1247], ["C", 0.8333, 0.0, 0.1247], ["C", 0.6667, 0.1667, 0.1247], ["C", 0.8333, 0.5, 0.1247], ["C", 0.0, 0.8333, 0.1247], ["C", 0.0, 0.3333, 0.1247], ["Si", 0.1667, 0.6667, 0.1663], ["Si", 0.3333, 0.0, 0.1663], ["Si", 0.1667, 0.1667, 0.1663], ["Si", 0.3333, 0.5, 0.1663], ["Si", 0.5, 0.8333, 0.1663], ["Si", 0.5, 0.3333, 0.1663], ["Si", 0.6667, 0.6667, 0.1663], ["Si", 0.8333, 0.0, 0.1663], ["Si", 0.6667, 0.1667, 0.1663], ["Si", 0.8333, 0.5, 0.1663], ["Si", 0.0, 0.8333, 0.1663], ["Si", 0.0, 0.3333, 0.1663], ["C", 1.0, 0.5, 0.18], ["C", 0.1667, 0.8333, 0.18], ["C", 0.0, 0.0, 0.18], ["C", 0.1667, 0.3333, 0.18], ["C", 0.3333, 0.6667, 0.18], ["C", 0.3333, 0.1667, 0.18], ["C", 0.5, 0.5, 0.18], ["C", 0.6667, 0.8333, 0.18], ["C", 0.5, 1.0, 0.18], ["C", 0.6667, 0.3333, 0.18], ["C", 0.8333, 0.6667, 0.18], ["C", 0.8333, 0.1667, 0.18], ["Si", 1.0, 0.5, 0.2217], ["Si", 0.1667, 0.8333, 0.2217], ["Si", 0.0, 0.0, 0.2217], ["Si", 0.1667, 0.3333, 0.2217], ["Si", 0.3333, 0.6667, 0.2217], ["Si", 0.3333, 0.1667, 0.2217], ["Si", 0.5, 0.5, 0.2217], ["Si", 0.6667, 0.8333, 0.2217], ["Si", 0.5, 1.0, 0.2217], ["Si", 0.6667, 0.3333, 0.2217], ["Si", 0.8333, 0.6667, 0.2217], ["Si", 0.8333, 0.1667, 0.2217], ["C", 0.1667, 0.6667, 0.2355], ["C", 0.3333, 0.0, 0.2355], ["C", 0.1667, 0.1667, 0.2355], ["C", 0.3333, 0.5, 0.2355], ["C", 0.5, 0.8333, 0.2355], ["C", 0.5, 0.3333, 0.2355], ["C", 0.6667, 0.6667, 0.2355], ["C", 0.8333, 0.0, 0.2355], ["C", 0.6667, 0.1667, 0.2355], ["C", 0.8333, 0.5, 0.2355], ["C", 0.0, 0.8333, 0.2355], ["C", 0.0, 0.3333, 0.2355], ["H", 0.1667, 0.6667, 0.2591], ["H", 0.3333, 0.0, 0.2591], ["H", 0.1667, 0.1667, 0.2591], ["H", 0.3333, 0.5, 0.2591], ["H", 0.5, 0.8333, 0.2591], ["H", 0.5, 0.3333, 0.2591], ["H", 0.6667, 0.6667, 0.2591], ["H", 0.8333, 0.0, 0.2591], ["H", 0.6667, 0.1667, 0.2591], ["H", 0.8333, 0.5, 0.2591], ["H", 0.0, 0.8333, 0.2591], ["H", 0.0, 0.3333, 0.2591], ["O", 0.7503, 0.8444, 0.8892], ["La", 0.1477, 0.167, 0.7969], ["La", 0.1752, 0.4844, 0.8571], ["O", 0.6748, 0.3446, 0.9647], ["O", 0.9416, 0.6342, 0.8013], ["N", 0.5164, 0.0134, 0.642], ["La", 0.2082, 0.8247, 0.8147], ["O", 0.3361, 0.6447, 0.8961], ["O", 0.7361, 0.5264, 0.918], ["Si", 0.6641, 0.0054, 0.9508], ["N", 0.2512, 0.9692, 0.7047], ["O", 0.8162, 0.6563, 0.6398], ["O", 0.0578, 0.2471, 0.7074], ["O", 0.5082, 0.487, 0.8724], ["La", 0.1398, 0.64, 0.9287], ["O", 0.1729, 0.3454, 0.9618], ["O", 0.8325, 0.3453, 0.7179], ["Si", 0.6722, 0.0042, 0.6539], ["Si", 0.9463, 0.7605, 0.7764], ["O", 0.2463, 0.3566, 0.832], ["La", 0.1461, 0.1443, 0.6804], ["O", 0.6161, 0.6259, 0.8205], ["La", 0.3918, 0.5095, 0.9274], ["O", 0.1864, 0.6076, 0.7768], ["O", 0.503, 0.1293, 0.7409], ["N", 0.639, 0.007, 0.7726], ["O", 0.9362, 0.4235, 0.8343], ["O", 0.4914, 0.2224, 0.8978], ["La", 0.8276, 0.1464, 0.7301], ["Si", 0.8384, 0.477, 0.8169], ["O", 0.1383, 0.0191, 0.9043], ["O", 0.2083, 0.9786, 0.8513], ["O", 0.6947, 0.981, 0.6875], ["O", 0.9765, 0.3965, 0.9006], ["O", 0.333, 0.5118, 0.6868], ["O", 0.9952, 0.758, 0.8819], ["N", 0.7107, 0.3521, 0.7943], ["O", 0.668, 0.8602, 0.9625], ["O", 0.2013, 0.3524, 0.6389], ["O", 0.6946, 0.5588, 0.7024], ["La", 0.2439, 0.7572, 0.6729], ["La", 0.5082, 0.7378, 0.7935], ["O", 0.1711, 0.8348, 0.9616], ["La", 0.8781, 0.8138, 0.9241], ["O", 0.3455, 0.8704, 0.7661], ["La", 0.3769, 0.0611, 0.9341], ["Si", 0.3413, 0.503, 0.6526], ["O", 0.3526, 0.7348, 0.8339], ["O", 0.9833, 0.0031, 0.9618], ["O", 0.978, 0.0968, 0.8339], ["O", 0.017, 0.5178, 0.6412], ["Si", 0.2006, 0.7208, 0.752], ["O", 0.205, 0.3353, 0.8974], ["La", 0.7382, 0.3442, 0.8878], ["La", 0.8133, 0.1511, 0.8123], ["N", 0.5466, 0.5098, 0.963], ["Si", 0.3919, 0.1278, 0.7158], ["O", 0.4856, 0.5079, 0.6384], ["La", 0.2241, 0.4439, 0.736], ["La", 0.3077, 0.2329, 0.8695], ["O", 0.6455, 0.3098, 0.6385], ["La", 0.7799, 0.7719, 0.6792], ["Si", 0.5027, 0.1646, 0.6527], ["La", 0.0061, 0.2207, 0.9263], ["O", 0.5222, 0.0006, 0.9662], ["O", 0.3333, 0.1917, 0.9649], ["O", 0.1806, 0.8519, 0.6372], ["O", 0.3309, 0.66, 0.9615], ["O", 0.6593, 0.036, 0.9166], ["O", 0.6246, 0.1767, 0.8433], ["N", 0.0658, 0.7651, 0.7491], ["La", 0.8335, 0.467, 0.6796], ["O", 0.3493, 0.2504, 0.7235], ["O", 0.8092, 0.1474, 0.9649], ["Si", 0.6893, 0.4968, 0.952], ["O", 0.9799, 0.929, 0.7108], ["O", 0.0134, 0.719, 0.6907], ["O", 0.8105, 0.1479, 0.6389], ["O", 0.3377, 0.644, 0.637], ["Si", 0.5708, 0.2365, 0.8159], ["Si", 0.4982, 0.0289, 0.7684], ["N", 0.0321, 0.9091, 0.7972], ["O", 0.7859, 0.7015, 0.7639], ["O", 0.4436, 0.538, 0.76], ["O", 0.4444, 0.0939, 0.7973], ["O", 0.5098, 0.1922, 0.6872], ["O", 0.9899, 0.998, 0.641], ["O", 0.6719, 0.9053, 0.8313], ["O", 0.488, 0.3256, 0.8272], ["O", 0.2361, 0.6709, 0.7213], ["La", 0.612, 0.4706, 0.7484], ["O", 0.9947, 0.4899, 0.964], ["Si", 0.5845, 0.4954, 0.8418], ["Si", 0.1531, 0.9015, 0.8834], ["Si", 0.0763, 0.8496, 0.7154], ["O", 0.6605, 0.8569, 0.6378], ["O", 0.7482, 0.5069, 0.8453], ["O", 0.9998, 0.2222, 0.7726], ["La", 0.5323, 0.8553, 0.8742], ["La", 0.8577, 0.8516, 0.8413], ["O", 0.2725, 0.8665, 0.8971], ["O", 0.3597, 0.1638, 0.6386], ["O", 0.8332, 0.6471, 0.9661]]}, "structure_after_r2scan": {"lattice_angstrom": [[9.228, 5.328, 0.0], [-9.228, 5.328, 0.0], [0.0, 0.0, 45.437]], "sites_fractional": [["Si", 0.0032, 0.5037, 0.606], ["Si", 0.1654, 0.8361, 0.6025], ["Si", 0.9955, 0.9956, 0.6055], ["Si", 0.1683, 0.3322, 0.6024], ["Si", 0.3319, 0.6627, 0.6008], ["Si", 0.3339, 0.1647, 0.6021], ["Si", 0.4996, 0.5009, 0.6019], ["Si", 0.6655, 0.8354, 0.6018], ["Si", 0.4983, 0.9984, 0.6022], ["Si", 0.6648, 0.3308, 0.6019], ["Si", 0.8311, 0.6649, 0.6047], ["Si", 0.8312, 0.1649, 0.6028], ["C", 0.1669, 0.6673, 0.5895], ["C", 0.3345, 0.0007, 0.5883], ["C", 0.1652, 0.1633, 0.5906], ["C", 0.3323, 0.4975, 0.5876], ["C", 0.4977, 0.832, 0.5889], ["C", 0.4996, 0.3341, 0.589], ["C", 0.6659, 0.668, 0.5897], ["C", 0.8332, 0.0001, 0.5891], ["C", 0.6658, 0.1654, 0.5885], ["C", 0.8332, 0.4983, 0.5907], ["C", 0.9963, 0.8315, 0.5897], ["C", 0.0001, 0.3333, 0.5911], ["Si", 0.1661, 0.6664, 0.5479], ["Si", 0.3338, 0.0002, 0.5473], ["Si", 0.166, 0.1654, 0.5482], ["Si", 0.333, 0.4993, 0.5468], ["Si", 0.4994, 0.8334, 0.5473], ["Si", 0.4999, 0.3336, 0.5474], ["Si", 0.667, 0.6673, 0.5478], ["Si", 0.8338, 0.9998, 0.5478], ["Si", 0.6665, 0.1664, 0.5473], ["Si", 0.8338, 0.4999, 0.5484], ["Si", 0.9987, 0.8329, 0.5483], ["Si", 0.9998, 0.3335, 0.5484], ["C", 0.1667, 0.5, 0.534], ["C", 0.3333, 0.8333, 0.534], ["C", 0.1667, 1.0, 0.534], ["C", 0.3333, 0.3333, 0.534], ["C", 0.5, 0.6667, 0.534], ["C", 0.5, 0.1667, 0.534], ["C", 0.6667, 0.5, 0.534], ["C", 0.8333, 0.8333, 0.534], ["C", 0.6667, 1.0, 0.534], ["C", 0.8333, 0.3333, 0.534], ["C", 0.0, 0.6667, 0.534], ["C", 0.0, 0.1667, 0.534], ["Si", 0.1667, 0.5, 0.4923], ["Si", 0.3333, 0.8333, 0.4923], ["Si", 0.1667, 1.0, 0.4923], ["Si", 0.3333, 0.3333, 0.4923], ["Si", 0.5, 0.6667, 0.4923], ["Si", 0.5, 0.1667, 0.4923], ["Si", 0.6667, 0.5, 0.4923], ["Si", 0.8333, 0.8333, 0.4923], ["Si", 0.6667, 1.0, 0.4923], ["Si", 0.8333, 0.3333, 0.4923], ["Si", 0.0, 0.6667, 0.4923], ["Si", 0.0, 0.1667, 0.4923], ["C", 0.1667, 0.6667, 0.4784], ["C", 0.3333, 0.0, 0.4784], ["C", 0.1667, 0.1667, 0.4784], ["C", 0.3333, 0.5, 0.4784], ["C", 0.5, 0.8333, 0.4784], ["C", 0.5, 0.3333, 0.4784], ["C", 0.6667, 0.6667, 0.4784], ["C", 0.8333, 0.0, 0.4784], ["C", 0.6667, 0.1667, 0.4784], ["C", 0.8333, 0.5, 0.4784], ["C", 0.0, 0.8333, 0.4784], ["C", 0.0, 0.3333, 0.4784], ["Si", 0.1667, 0.6667, 0.4369], ["Si", 0.3333, 0.0, 0.4369], ["Si", 0.1667, 0.1667, 0.4369], ["Si", 0.3333, 0.5, 0.4369], ["Si", 0.5, 0.8333, 0.4369], ["Si", 0.5, 0.3333, 0.4369], ["Si", 0.6667, 0.6667, 0.4369], ["Si", 0.8333, 0.0, 0.4369], ["Si", 0.6667, 0.1667, 0.4369], ["Si", 0.8333, 0.5, 0.4369], ["Si", 0.0, 0.8333, 0.4369], ["Si", 0.0, 0.3333, 0.4369], ["C", 1.0, 0.5, 0.4231], ["C", 0.1667, 0.8333, 0.4231], ["C", 0.0, 0.0, 0.4231], ["C", 0.1667, 0.3333, 0.4231], ["C", 0.3333, 0.6667, 0.4231], ["C", 0.3333, 0.1667, 0.4231], ["C", 0.5, 0.5, 0.4231], ["C", 0.6667, 0.8333, 0.4231], ["C", 0.5, 1.0, 0.4231], ["C", 0.6667, 0.3333, 0.4231], ["C", 0.8333, 0.6667, 0.4231], ["C", 0.8333, 0.1667, 0.4231], ["Si", 1.0, 0.5, 0.3815], ["Si", 0.1667, 0.8333, 0.3815], ["Si", 0.0, 0.0, 0.3815], ["Si", 0.1667, 0.3333, 0.3815], ["Si", 0.3333, 0.6667, 0.3815], ["Si", 0.3333, 0.1667, 0.3815], ["Si", 0.5, 0.5, 0.3815], ["Si", 0.6667, 0.8333, 0.3815], ["Si", 0.5, 1.0, 0.3815], ["Si", 0.6667, 0.3333, 0.3815], ["Si", 0.8333, 0.6667, 0.3815], ["Si", 0.8333, 0.1667, 0.3815], ["C", 0.1667, 0.6667, 0.3676], ["C", 0.3333, 0.0, 0.3676], ["C", 0.1667, 0.1667, 0.3676], ["C", 0.3333, 0.5, 0.3676], ["C", 0.5, 0.8333, 0.3676], ["C", 0.5, 0.3333, 0.3676], ["C", 0.6667, 0.6667, 0.3676], ["C", 0.8333, 0.0, 0.3676], ["C", 0.6667, 0.1667, 0.3676], ["C", 0.8333, 0.5, 0.3676], ["C", 0.0, 0.8333, 0.3676], ["C", 0.0, 0.3333, 0.3676], ["H", 0.1667, 0.6667, 0.344], ["H", 0.3333, 0.0, 0.344], ["H", 0.1667, 0.1667, 0.344], ["H", 0.3333, 0.5, 0.344], ["H", 0.5, 0.8333, 0.344], ["H", 0.5, 0.3333, 0.344], ["H", 0.6667, 0.6667, 0.344], ["H", 0.8333, 0.0, 0.344], ["H", 0.6667, 0.1667, 0.344], ["H", 0.8333, 0.5, 0.344], ["H", 0.0, 0.8333, 0.344], ["H", 0.0, 0.3333, 0.344], ["Si", 0.9984, 0.4978, 0.9994], ["Si", 0.1671, 0.8318, 0.9977], ["Si", 0.9985, 0.0016, 0.9979], ["Si", 0.1693, 0.3353, 0.9981], ["Si", 0.3333, 0.664, 0.9981], ["Si", 0.3326, 0.1725, 0.0001], ["Si", 0.5044, 0.5009, 0.0002], ["Si", 0.6668, 0.8352, 0.0006], ["Si", 0.4999, 0.9983, 0.0031], ["Si", 0.6661, 0.3329, 0.002], ["Si", 0.8356, 0.6659, 0.0026], ["Si", 0.8318, 0.1655, 0.0019], ["C", 0.167, 0.6661, 0.0128], ["C", 0.3328, 0.0009, 0.0128], ["C", 0.1638, 0.1669, 0.0132], ["C", 0.3353, 0.4996, 0.0129], ["C", 0.4988, 0.8307, 0.0142], ["C", 0.5006, 0.3335, 0.015], ["C", 0.6694, 0.6707, 0.0142], ["C", 0.8333, 0.9999, 0.0141], ["C", 0.6666, 0.1671, 0.0148], ["C", 0.8336, 0.4986, 0.0151], ["C", 0.0023, 0.8357, 0.0126], ["C", 0.0003, 0.332, 0.0131], ["Si", 0.1667, 0.6666, 0.0546], ["Si", 0.3326, 0.9998, 0.055], ["Si", 0.1656, 0.1668, 0.0548], ["Si", 0.3334, 0.4996, 0.0547], ["Si", 0.4992, 0.8318, 0.0556], ["Si", 0.4997, 0.3334, 0.0558], ["Si", 0.6668, 0.6678, 0.0556], ["Si", 0.8338, 0.9998, 0.0555], ["Si", 0.6668, 0.1672, 0.0562], ["Si", 0.8337, 0.4997, 0.056], ["Si", 0.001, 0.8342, 0.0548], ["Si", 0.0005, 0.333, 0.055], ["C", 0.1667, 0.5, 0.0691], ["C", 0.3333, 0.8333, 0.0691], ["C", 0.1667, 1.0, 0.0691], ["C", 0.3333, 0.3333, 0.0691], ["C", 0.5, 0.6667, 0.0691], ["C", 0.5, 0.1667, 0.0691], ["C", 0.6667, 0.5, 0.0691], ["C", 0.8333, 0.8333, 0.0691], ["C", 0.6667, 1.0, 0.0691], ["C", 0.8333, 0.3333, 0.0691], ["C", 0.0, 0.6667, 0.0691], ["C", 0.0, 0.1667, 0.0691], ["Si", 0.1667, 0.5, 0.1108], ["Si", 0.3333, 0.8333, 0.1108], ["Si", 0.1667, 1.0, 0.1108], ["Si", 0.3333, 0.3333, 0.1108], ["Si", 0.5, 0.6667, 0.1108], ["Si", 0.5, 0.1667, 0.1108], ["Si", 0.6667, 0.5, 0.1108], ["Si", 0.8333, 0.8333, 0.1108], ["Si", 0.6667, 1.0, 0.1108], ["Si", 0.8333, 0.3333, 0.1108], ["Si", 0.0, 0.6667, 0.1108], ["Si", 0.0, 0.1667, 0.1108], ["C", 0.1667, 0.6667, 0.1247], ["C", 0.3333, 0.0, 0.1247], ["C", 0.1667, 0.1667, 0.1247], ["C", 0.3333, 0.5, 0.1247], ["C", 0.5, 0.8333, 0.1247], ["C", 0.5, 0.3333, 0.1247], ["C", 0.6667, 0.6667, 0.1247], ["C", 0.8333, 0.0, 0.1247], ["C", 0.6667, 0.1667, 0.1247], ["C", 0.8333, 0.5, 0.1247], ["C", 0.0, 0.8333, 0.1247], ["C", 0.0, 0.3333, 0.1247], ["Si", 0.1667, 0.6667, 0.1663], ["Si", 0.3333, 0.0, 0.1663], ["Si", 0.1667, 0.1667, 0.1663], ["Si", 0.3333, 0.5, 0.1663], ["Si", 0.5, 0.8333, 0.1663], ["Si", 0.5, 0.3333, 0.1663], ["Si", 0.6667, 0.6667, 0.1663], ["Si", 0.8333, 0.0, 0.1663], ["Si", 0.6667, 0.1667, 0.1663], ["Si", 0.8333, 0.5, 0.1663], ["Si", 0.0, 0.8333, 0.1663], ["Si", 0.0, 0.3333, 0.1663], ["C", 1.0, 0.5, 0.18], ["C", 0.1667, 0.8333, 0.18], ["C", 0.0, 0.0, 0.18], ["C", 0.1667, 0.3333, 0.18], ["C", 0.3333, 0.6667, 0.18], ["C", 0.3333, 0.1667, 0.18], ["C", 0.5, 0.5, 0.18], ["C", 0.6667, 0.8333, 0.18], ["C", 0.5, 1.0, 0.18], ["C", 0.6667, 0.3333, 0.18], ["C", 0.8333, 0.6667, 0.18], ["C", 0.8333, 0.1667, 0.18], ["Si", 1.0, 0.5, 0.2217], ["Si", 0.1667, 0.8333, 0.2217], ["Si", 0.0, 0.0, 0.2217], ["Si", 0.1667, 0.3333, 0.2217], ["Si", 0.3333, 0.6667, 0.2217], ["Si", 0.3333, 0.1667, 0.2217], ["Si", 0.5, 0.5, 0.2217], ["Si", 0.6667, 0.8333, 0.2217], ["Si", 0.5, 1.0, 0.2217], ["Si", 0.6667, 0.3333, 0.2217], ["Si", 0.8333, 0.6667, 0.2217], ["Si", 0.8333, 0.1667, 0.2217], ["C", 0.1667, 0.6667, 0.2355], ["C", 0.3333, 0.0, 0.2355], ["C", 0.1667, 0.1667, 0.2355], ["C", 0.3333, 0.5, 0.2355], ["C", 0.5, 0.8333, 0.2355], ["C", 0.5, 0.3333, 0.2355], ["C", 0.6667, 0.6667, 0.2355], ["C", 0.8333, 0.0, 0.2355], ["C", 0.6667, 0.1667, 0.2355], ["C", 0.8333, 0.5, 0.2355], ["C", 0.0, 0.8333, 0.2355], ["C", 0.0, 0.3333, 0.2355], ["H", 0.1667, 0.6667, 0.2591], ["H", 0.3333, 0.0, 0.2591], ["H", 0.1667, 0.1667, 0.2591], ["H", 0.3333, 0.5, 0.2591], ["H", 0.5, 0.8333, 0.2591], ["H", 0.5, 0.3333, 0.2591], ["H", 0.6667, 0.6667, 0.2591], ["H", 0.8333, 0.0, 0.2591], ["H", 0.6667, 0.1667, 0.2591], ["H", 0.8333, 0.5, 0.2591], ["H", 0.0, 0.8333, 0.2591], ["H", 0.0, 0.3333, 0.2591], ["O", 0.7567, 0.8325, 0.8888], ["La", 0.1264, 0.1517, 0.794], ["La", 0.1638, 0.4606, 0.8579], ["O", 0.6706, 0.3448, 0.965], ["O", 0.9331, 0.6217, 0.8008], ["N", 0.5126, 0.0112, 0.642], ["La", 0.1986, 0.804, 0.8134], ["O", 0.3352, 0.6214, 0.8961], ["O", 0.71, 0.519, 0.918], ["Si", 0.6602, 0.0001, 0.9509], ["N", 0.2436, 0.9587, 0.7044], ["O", 0.8133, 0.6544, 0.6399], ["O", 0.0408, 0.2483, 0.7079], ["O", 0.4892, 0.47, 0.8705], ["La", 0.1518, 0.6315, 0.9302], ["O", 0.1708, 0.3426, 0.9618], ["O", 0.7887, 0.3577, 0.7213], ["Si", 0.6683, 0.0041, 0.6541], ["Si", 0.9379, 0.7478, 0.7754], ["O", 0.2304, 0.3315, 0.8309], ["La", 0.1329, 0.1449, 0.681], ["O", 0.6026, 0.6144, 0.8199], ["La", 0.4048, 0.4783, 0.9218], ["O", 0.1862, 0.5986, 0.7747], ["O", 0.4852, 0.1269, 0.7421], ["N", 0.6326, 0.0036, 0.7711], ["O", 0.9261, 0.4155, 0.8353], ["O", 0.4773, 0.2251, 0.8979], ["La", 0.8108, 0.1625, 0.7315], ["Si", 0.8287, 0.4657, 0.8168], ["O", 0.1396, 0.9933, 0.9047], ["O", 0.166, 0.9252, 0.8518], ["O", 0.6924, 0.9874, 0.6879], ["O", 0.9681, 0.3794, 0.9002], ["O", 0.3303, 0.5012, 0.6865], ["O", 0.0105, 0.7147, 0.8929], ["N", 0.7026, 0.337, 0.7946], ["O", 0.6674, 0.8587, 0.9632], ["O", 0.198, 0.3494, 0.6388], ["O", 0.6862, 0.5594, 0.7001], ["La", 0.23, 0.7476, 0.6715], ["La", 0.4973, 0.7237, 0.7924], ["O", 0.1715, 0.8325, 0.9616], ["La", 0.8865, 0.8092, 0.9251], ["O", 0.34, 0.861, 0.7648], ["La", 0.3747, 0.0565, 0.9338], ["Si", 0.3396, 0.4987, 0.6523], ["O", 0.3376, 0.7171, 0.8336], ["O", 0.9822, 0.0005, 0.962], ["O", 0.9647, 0.0821, 0.8326], ["O", 0.015, 0.5175, 0.6414], ["Si", 0.1959, 0.7127, 0.7504], ["O", 0.194, 0.3042, 0.8957], ["La", 0.7355, 0.347, 0.8883], ["La", 0.7972, 0.1367, 0.8128], ["N", 0.5377, 0.508, 0.9635], ["Si", 0.3797, 0.1192, 0.7149], ["O", 0.4834, 0.5038, 0.6383], ["La", 0.2287, 0.4416, 0.7352], ["La", 0.2869, 0.1987, 0.8664], ["O", 0.6401, 0.3056, 0.6386], ["La", 0.7794, 0.7754, 0.6789], ["Si", 0.4966, 0.16, 0.6527], ["La", 0.0017, 0.212, 0.9277], ["O", 0.5204, 0.999, 0.9664], ["O", 0.3332, 0.1876, 0.9649], ["O", 0.1763, 0.855, 0.6372], ["O", 0.3359, 0.6613, 0.9624], ["O", 0.6535, 0.0247, 0.9165], ["O", 0.6134, 0.1694, 0.8447], ["N", 0.0597, 0.7542, 0.7485], ["La", 0.8226, 0.4682, 0.6783], ["O", 0.3324, 0.2397, 0.7213], ["O", 0.8044, 0.1438, 0.965], ["Si", 0.6796, 0.4944, 0.9526], ["O", 0.9752, 0.9251, 0.7116], ["O", 0.0032, 0.7133, 0.6905], ["O", 0.8074, 0.1467, 0.639], ["O", 0.3365, 0.6411, 0.6374], ["Si", 0.5619, 0.2244, 0.8162], ["Si", 0.4882, 0.0211, 0.768], ["N", 0.0206, 0.8971, 0.796], ["O", 0.7771, 0.6829, 0.7629], ["O", 0.4407, 0.5245, 0.7595], ["O", 0.4364, 0.0781, 0.7983], ["O", 0.5031, 0.1837, 0.6874], ["O", 0.9858, 0.9965, 0.6411], ["O", 0.6583, 0.8915, 0.831], ["O", 0.477, 0.3129, 0.8257], ["O", 0.233, 0.6652, 0.7196], ["La", 0.6171, 0.4533, 0.746], ["O", 0.9905, 0.4884, 0.9641], ["Si", 0.5697, 0.4811, 0.8405], ["Si", 0.1528, 0.8691, 0.8856], ["Si", 0.0699, 0.8432, 0.7153], ["O", 0.6581, 0.8567, 0.6383], ["O", 0.7365, 0.4986, 0.8446], ["O", 0.9752, 0.2126, 0.7725], ["La", 0.5205, 0.8378, 0.875], ["La", 0.8463, 0.8389, 0.8403], ["O", 0.2976, 0.8655, 0.8957], ["O", 0.3555, 0.1626, 0.6388], ["O", 0.8258, 0.6423, 0.9662]]}, "definitions": "The barrier for holes is the channel's valence edge less the insulator's, and that for electrons is the insulator's conduction edge less the channel's. By our own rule, the glass's valence edge passes over one filled level for every 20 anions, which in oxides usually puts it 0.2 to 0.7 eV under the highest, and with nitrogen can put it further. Its conduction edge passes over up to as many empty levels that are spread over fewer than ten atoms.", "run_times": ["r²SCAN and HSE06 on the channel's crystal (8 atoms): 8 s on 16 vCPUs (Intel Xeon).", "melt, quench and vibrations of the glass with PET-MAD, 6 runs (105 atoms): 1,453 to 2,570 s each on 4 vCPUs (AMD EPYC, Intel Xeon).", "r²SCAN relaxation of the glass in the DFT code, 6 runs (105 atoms): 165 to 677 s each on 16 vCPUs (AMD EPYC).", "levels of the glass in the DFT code, once with HSE06 and twice with dielectric-dependent PBE0, 6 runs (105 atoms): 251 to 598 s each on 16 vCPUs (AMD EPYC, Intel Xeon).", "melt and quench of the insulator on the channel with PET-MAD, 10 runs (271 atoms): 1,059 to 2,061 s each on 16 vCPUs (AMD EPYC).", "r²SCAN relaxation of the stack in the DFT code, 10 runs (367 atoms): 208 to 428 s each on 16 vCPUs (AMD EPYC, Intel Xeon)."]}